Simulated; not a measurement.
{"formula": "Al2S3", "space_group": "C2/m", "property": "spin–orbit splittings at the band edges", "method": {"name": "r²SCAN with spin–orbit coupling", "program": "dft", "known_error": "In our tests on 11 semiconductors with no atom heavier than tellurium, r²SCAN's split-off energies were typically 5% under the measured ones (in Carrier and Wei, arXiv:cond-mat/0403409), while its gaps are usually too narrow, and its spin splittings have had only one test against measurement (Sakano et al., arXiv:1205.3005)."}, "notes": ["The bands, and so the gap, were made self-consistent with spin–orbit coupling, with no atom moved.", "The crystal has an inversion, which with time reversal keeps every level twofold, so no band's spins are split.", "Coordinates of k are in the reciprocal axes of the conventional cell.", "The remaining notes are on the crystal's structure and ground state.", "The gap in r²SCAN is typically 20 to 30% too narrow, by our tests."], "caution": "The crystal's structure or ground state is in some doubt; see the notes after the results.", "values": {"r²SCAN_gap_without_the_coupling_eV": 2.13, "r²SCAN_gap_with_the_coupling_eV": 2.13, "valence_top_at": "near k = (0.99, 0.09, −0.5)", "conduction_bottom_at": "zone-boundary point k = (0.5, 0.5, 0)", "valence_spin_splitting_meV": 0, "valence_spin_splitting_coefficient_α_eV_Å": 0, "conduction_spin_splitting_meV": 0, "conduction_spin_splitting_coefficient_α_eV_Å": 0}, "measured": ["Measured on Al2S3 (wurtzite): band gap 4.1 eV (298 K)."], "structure": {"cell": {"a": 15.358, "b": 3.607, "c": 6.984, "beta": 102.96}, "sites": [["Al", "4i", 0.0874, 0, 0.2994], ["Al", "4i", 0.3389, 0, 0.1828], ["S", "4i", 0.1727, 0, 0.0652], ["S", "4i", 0.1734, 0, 0.6054], ["S", "4i", 0.4998, 0, 0.754]], "relaxed_in": "r²SCAN", "starting_structure": "a calculated one from the Open Quantum Materials Database"}, "ground_state": {"method": "r²SCAN", "program": "dft", "energy_above_hull_meV_per_atom": 28, "magnetic_order": "none"}, "notes_on_the_results": {"notes": ["Without the coupling, neither edge is a threefold level that lies clear of the other bands, so no split-off energy is given.", "The remaining notes are on the crystal's structure and ground state.", "The crystal lies 28 meV per atom above another structure of this formula, one from the Materials Project in space group I4_1/amd."]}, "run_times": {"this_property": ["r²SCAN+SOC single point with band energies (10 atoms, 60 k-points, with a search for the band edges over many further k-points): 8 s on 16 vCPUs (Intel Xeon)."]}}